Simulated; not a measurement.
{"film": "amorphous InGaZnO₄ of low density (4.75 g/cm³)", "defect": "one added O", "series": "Added O atoms in amorphous InGaZnO₄ of low density (4.75 g/cm³), from site to site", "method": "Plane-wave PAW DFT in our DFT code, at the one k-point (¼, ¼, ¼) and at the film's own fixed lattice. r²SCAN found the structures, with the middle of a smooth cutoff at 330 eV in the searches and then at 540 eV. HSE06, DD-PBE0 and HISS are single points at those structures, at 510 eV. DD-PBE0 has 1/ε∞ = 0.337 of exact exchange, by the film's calculated ε∞, and HISS is a double range-separated hybrid. An even number of electrons was relaxed without spin, and then tested for a lower magnetic state in r²SCAN, but in the hybrids only at a peroxide's saddles with a narrow gap. \"HSE06, relaxed\" is no single point, but has each structure converged again in HSE06. At each charge DFT relaxed starting structures about the site. Where a first round of those gave a form of the wanted sort, with an even number of electrons, a learned potential proposed more. The lowest form of that sort was taken, which needn't be the lowest in the cell. Where hops were searched, it then settled, step by step, into any lower minimum that it reaches with its charge kept, either over less than 0.2 eV or, if that minimum is no hop away, by a way no higher than its lowest hop. The film wasn't annealed about it. At −2 the added O is an oxide ion like the rest, and is taken to be the one that is left over when all O are matched to the perfect film's sites by the least movement. At 0 two O are bonded, as a peroxide. The first starts lay within about 3.5 Å of the chosen O, and were followed wherever they relaxed to. The charge −1, which has one hole within 4.2 Å of the added O, was searched from their forms. A single hole counts as trapped if two atoms have at least 0.45 of its spin in r²SCAN, by Hirshfeld's moments. r²SCAN tends to spread a hole, and to distort the film too little about it. It may find none where a hybrid would, and the hybrids' single points may bind one too weakly. That, or a missed form, would make the correlation energy U too low. So a hole was also relaxed in HSE06 directly, with the metals pushed back from one O near the defect, and the spin set there. It began from r²SCAN's lowest minimum, or from the form with no hole, and r²SCAN's starts may include its result. In \"HSE06, relaxed\", levels and comparisons between sites take the lower of the two forms, unless that hole went over 4.2 Å away. Where it's over 0.1 eV the lower, those comparisons leave out the other methods' values that involve this charge, as a film's means always do. They leave out those values in every method where HSE06's hole didn't stay at the defect, and r²SCAN's lies over 0.2 eV above one that spread or went elsewhere. A formation energy has the Fermi level at the same method's conduction edge, counts O from ½O₂ at rest, and has Kumagai and Oba's correction for a charge's images. A level (q/q′) is the Fermi level at which those charges' lowest forms tie. Unless they say otherwise, levels are counted from the same method's conduction edge in the perfect cell, with its atoms at rest, so a positive one is in the band. The valence edge is that cell's highest filled level, and a level under it means that the holes would rather be in the band. Two charges' forms may lie at different places, and what is calculated from both then includes the energy of that move. The edges are from a 2×2×2 mesh through Γ. Electrons that spread over more than a quarter of the atoms are the band's, and give no value. Atoms' charges and spins, lengths and harmonic wavenumbers are r²SCAN's, the last with all but the defect's own atoms held. A free energy adds the ideal gases, those atoms' modes and an O₂'s spin states, less the chosen O's three modes for each O of the film that those atoms include or replace, and no other change in the film's vibrations or edges. To see whether the glass itself had relaxed, each of r²SCAN's forms was undone and relaxed, which can miss a gain. A form one hop away wasn't, and may include one. It's the end of a hop that was recorded, and others may end lower. In, Ga and Zn count as bonded to O, F or N within 2.65, 2.35 and 2.5 Å, and to Cl within 0.35 more. Two anions are bonded within 2.1 Å, or 2.3 with Cl. A metal's count of O leaves out an added O₂. Its bond to O is broken or made if it passes that length by 0.15 Å on both sides. Coordinates are in Å from the middle of the defect's anions, or from the O that has most of a lone hole, as are a form's distances to the chosen site and to other forms. The film's change leaves out any atom that is added or taken out, with its bonds.", "film's_making": "The film is modelled by 8 cubic, periodic and stoichiometric cells of 168 atoms, with no surface and no hydrogen of their own. A learned potential cooled each from a melt, at 10 K/ps from 1,900 to 700 K, in a swollen box that it then released, which left it less dense, with wider voids. r²SCAN relaxed the cells to zero pressure, though a cube keeps a shear stress of about 1 GPa, and aged them: it put a vacancy (neutral, and +2) or a proton at each O, or a hydride beside each metal atom, relaxed, undid that and relaxed again, and kept any form that was over 0.04 eV lower with no O–O or metal–metal bond. A wider search can still find lower ones. A sputtered or ALD film isn't made so, and its structure may differ.", "known_errors": "At 30 sites of ten such defects in three compositions, r²SCAN's search was repeated with up to twice the starts and other random shakes. Of their 55 forms, 51 kept their energy within 0.05 eV. The other four differed by 0.3 to 0.5 eV (20 to 35% of r²SCAN's mean gap), two each way, so a search can miss a lower form. In cells four times as large, relaxed again in r²SCAN at the lower cutoff and with no new search, 55 formation energies moved by 0.13 eV, and 39 levels by 0.12 (root mean squares; both about 9% of that gap). Those of charged added O, of two holes and of two trapped electrons moved by up to 0.5. At the same structures, 16 r²SCAN levels differed in VASP by 0.04 eV, and 47 formation energies by 0.08 (root mean squares; 3 and 6% of that gap). From each method's conduction edge, 27 two-electron levels of added O, and of N, F or Cl in an O's place, lay on average 0.60 eV higher in r²SCAN than in the RPA with G₀W₀'s edge, and 0.42 higher in HSE06 (20 and 14% of G₀W₀'s gap). DD-PBE0's and HISS's differed from the RPA's by 2 and 4% of it (root mean squares).", "lab_check": "No energy or level of this defect in an amorphous film was compared with a measurement, so those and their trends with composition are unchecked. We found no sound measured energy of a peroxide of In, Ga or Zn. In crystals, the enthalpies of making Li₂O₂, SrO₂ and BaO₂ from their metals' oxides and O₂ were compared with measured ones, at 298 K and with r²SCAN's harmonic modes. HSE06's were too high by 0.29 eV for each added O (a root mean square; 49% of their size), which misses our bar of 0.2 eV, DD-PBE0's by 49%, HISS's by 41% and r²SCAN's by 27%. HSE06's changes between metals were off by 17% of the measured changes, within our bar of 50%. HSE06's gap of amorphous InGaZnO₄ is 21% under measured ones, and DD-PBE0's and HISS's are 8 to 9% over.", "cell": {"atoms": "In24 Ga24 Zn24 O96", "side_Å": 13.77, "film's_density_g/cm³": 4.75}, "site": "cell 5, site 150, an O that was chosen at random, apart from its cell's others", "cell's_gap_eV": {"r²SCAN": 1.6, "HSE06": 2.72, "DD-PBE0": 4.27, "HISS": 3.61, "HSE06, relaxed": 2.77}, "calculated_static_permittivity_in_the_correction": 8.0, "charges": [{"charge": "0", "starting_structures": "42", "it_is": "a peroxide ion", "bonds": ["O–O at 1.468 Å"], "its_anions": [{"atom": "O", "its_metals_(and_how_many_O_each_has)": "Ga at 1.91 Å (4 O), Zn at 2.03 Å (4 O)", "Bader_charge_e": -0.71}, {"atom": "O", "its_metals_(and_how_many_O_each_has)": "Ga at 1.89 Å (4 O), Zn at 2.20 Å (5 O)", "Bader_charge_e": -0.7}], "from_the_chosen_site_Å": 2.71, "film's_change": {"furthest_move": "Ga by 0.55 Å", "move_over_0.5_Å": "1 Ga", "bonds_broken": "1 Ga–O"}, "atoms_within_3.5_Å_xyz": "O -0.68 -0.25 -0.11; O 0.68 0.25 0.11; Ga -1.02 -1.30 1.45; Ga 1.02 2.06 -0.30; Zn -2.44 0.74 0.11; Zn 1.30 0.76 2.16; O 0.75 -2.34 -1.30; O -0.04 -0.50 2.80; O 1.08 0.28 -2.85; O -0.15 2.71 -1.48; Ga 0.29 -1.38 -2.77; O 0.85 2.65 1.48; O -2.82 -0.87 1.39; O 2.80 1.66 -0.73; O -0.63 -3.05 1.31; O -2.29 1.95 1.55; O 2.90 -0.22 1.75", "its_own_atoms'_wavenumbers_cm⁻¹": [928, 519, 473, 346, 286, 255], "to_add_for_a_free_energy_eV": {"against": "0.2 bar of O₂"}}, {"charge": "−1", "starting_structures": "7, of which 4 trapped their charge on other atoms", "its_anions": [{"atom": "O", "its_metals_(and_how_many_O_each_has)": "Ga at 1.98 Å (5 O), Ga at 2.00 Å (5 O), Zn at 2.06 Å (4 O)", "Bader_charge_e": -1.06, "spin": 0.44}], "atoms_with_at_least_0.1_of_the_hole's_spin": [{"atom": "O", "its_metals_(and_how_many_O_each_has)": "Ga at 1.98 Å (5 O), Ga at 2.00 Å (5 O), Zn at 2.06 Å (4 O)", "Bader_charge_e": -1.06, "spin": 0.44, "is_the_defect's_own_atom": true}, {"atom": "O", "its_metals_(and_how_many_O_each_has)": "Ga at 1.89 Å (4 O), Ga at 1.92 Å (5 O), Zn at 2.02 Å (4 O)", "Bader_charge_e": -1.07, "spin": 0.39, "from_the_first_Å": 2.35, "is_the_defect's_own_atom": false}], "from_the_chosen_site_Å": 3.95, "film's_change": {"furthest_move": "O by 1.02 Å", "move_over_0.5_Å": "3 O, 1 Zn and 1 In", "bonds_broken": "1 In–O and 2 Zn–O", "bonds_made": "2 In–O"}, "atoms_within_3.5_Å_xyz": "O 0.00 0.00 0.00; Ga 0.10 1.12 -1.63; Ga 0.86 -0.06 1.80; Zn -1.87 -0.77 0.41; O -1.04 -0.04 2.11; O -0.78 -0.31 -2.62; O 1.89 1.65 -1.15; Zn 2.72 0.03 -0.61; O 2.46 -0.89 1.07; O -1.83 -2.34 -0.64; O 1.65 1.59 2.03; O -1.49 2.12 -1.72; O -1.21 2.76 1.07; Ga -2.16 1.47 1.97; O -3.27 0.58 0.80; Ga -1.48 -1.98 -2.47", "of_which_the_images'_correction_in_r²SCAN_eV": 0.12, "the_hole_as_it_relaxed_in_HSE06_directly,_with_that_method's_lengths_and_spins": {"its_anions": [{"atom": "O", "its_metals_(and_how_many_O_each_has)": "Ga at 1.98 Å (5 O), Ga at 2.03 Å (5 O), Zn at 2.08 Å (4 O)", "spin": 0.5}], "atoms_with_at_least_0.1_of_the_hole's_spin": [{"atom": "O", "its_metals_(and_how_many_O_each_has)": "Ga at 1.98 Å (5 O), Ga at 2.03 Å (5 O), Zn at 2.08 Å (4 O)", "spin": 0.5, "is_the_defect's_own_atom": true}, {"atom": "O", "its_metals_(and_how_many_O_each_has)": "Ga at 1.89 Å (4 O), Ga at 1.92 Å (5 O), Zn at 2.06 Å (4 O)", "spin": 0.43, "from_the_first_Å": 2.26, "is_the_defect's_own_atom": false}], "from_the_chosen_site_Å": 3.89, "from_the_other_charges'_forms_Å": {"0": 5.0, "−2": 0.2}, "film's_change": {"furthest_move": "O by 0.75 Å", "move_over_0.5_Å": "2 O, 1 Zn and 1 In", "bonds_broken": "2 In–O and 2 Zn–O", "bonds_made": "2 In–O"}}}, {"charge": "−2", "starting_structures": "48", "it_is": "an oxide ion", "its_anions": [{"atom": "O", "its_metals_(and_how_many_O_each_has)": "Ga at 1.86 Å (5 O), Ga at 1.98 Å (5 O), Zn at 2.03 Å (4 O)", "Bader_charge_e": -1.32}], "from_the_chosen_site_Å": 4.01, "film's_change": {"furthest_move": "O by 1.13 Å", "move_over_0.5_Å": "3 O, 1 Zn and 1 In", "bonds_broken": "1 In–O and 2 Zn–O", "bonds_made": "2 In–O and 1 Zn–O"}, "its_own_atoms'_wavenumbers_cm⁻¹": [615, 416, 275], "highest_filled_Kohn–Sham_level,_where_it's_over_the_valence_edge_and_lies_at_the_defect,_from_the_conduction_edge_eV": {"r²SCAN": -0.81, "HSE06": -1.89, "DD-PBE0": -3.42, "HISS": -2.74, "HSE06, relaxed": -1.93}, "of_which_the_images'_correction_in_r²SCAN_eV": 0.57, "to_add_for_a_free_energy_eV": {"against": "0.2 bar of O₂", "100 °C": 0.39}}], "between_the_charges'_forms_in_r²SCAN_Å": {"0 and −1": 5.1, "0 and −2": 5.2, "−1 and −2": 0.2}, "levels_from_the_conduction_edge_eV": {"(0/−2)": {"r²SCAN": -0.87, "HSE06": -0.99, "DD-PBE0": -1.6, "HISS": -1.31, "HSE06, relaxed": -1.02}, "(−1/−2)": {"r²SCAN": -1.07, "HSE06": -1.47, "DD-PBE0": -2.14, "HISS": -1.93, "HSE06, relaxed": -1.47}}, "those_levels_over_the_valence_edge_eV": {"(0/−2)": {"r²SCAN": 0.73, "HSE06": 1.72, "DD-PBE0": 2.67, "HISS": 2.3, "HSE06, relaxed": 1.75}, "(−1/−2)": {"r²SCAN": 0.53, "HSE06": 1.24, "DD-PBE0": 2.13, "HISS": 1.68, "HSE06, relaxed": 1.29}}, "stablest_of_these_charges_at_the_conduction_edge,_before_any_hop": {"r²SCAN": "−2", "HSE06": "−2", "DD-PBE0": "−2", "HISS": "−2", "HSE06, relaxed": "−2"}, "those_methods_agree_on_it": true, "notes": ["At charge −1, r²SCAN's search also reached a form that is 0.11 eV lower, but isn't counted, as it traps its charge on other atoms."], "note_on_the_runs": "A run of rough relaxations has up to four, with the time of all and the steps of the longest.", "run_times": ["rough r²SCAN relaxations of a search, in our DFT code, 35 runs (168 to 169 atoms): 162 to 3,698 s each on 4 vCPUs (AMD EPYC, Intel Xeon).", "relaxations with a learned potential, and not DFT, 2 runs (169 atoms): 6 to 8 s each on one shared H100.", "r²SCAN relaxation and single point, in our DFT code, 4 runs (168 to 169 atoms): 220 to 1,311 s each on 8 vCPUs (AMD EPYC, Intel Xeon).", "single points in HSE06, DD-PBE0, HISS, with the search for lower states, in our DFT code, 3 runs (169 atoms): 52 to 141 s each on one H100.", "HSE06 relaxation and single point, in our DFT code, 4 runs (169 atoms): 26 to 77 s each on one H100.", "r²SCAN force constants by finite differences, in our DFT code, 3 runs (168 to 169 atoms): 255 to 1,278 s each on 8 vCPUs (AMD EPYC, Intel Xeon).", "the molecule O₂ in each method, in our DFT code (2 atoms): 75 s on one H200.", "rough r²SCAN relaxations of a search, in our DFT code (168 atoms): 52 s on 8 vCPUs (AMD EPYC).", "single points in HSE06, DD-PBE0, HISS, with the search for lower states, in our DFT code (168 atoms): 49 s on one H200.", "HSE06 relaxation and single point, in our DFT code (168 atoms): 31 s on one H200.", "single points in r²SCAN, HSE06, DD-PBE0, HISS, with the search for lower states, in our DFT code (168 atoms): 198 s on one H200.", "single points in HSE06, with the search for lower states, in our DFT code (168 atoms): 40 s on one H200."]}